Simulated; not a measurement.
{"material": "Zr₃In on Si(001)", "family": "metallic compounds on silicon and germanium", "design": {"semiconductor": "Si", "face": "(001)", "contact": "Zr3In"}, "name": "Zr₃In on Si(001)", "semiconductor": "Si", "semiconductor_face": "(001)", "contact": "Zr3In", "contact_structure": "relaxed from COD 1539279", "contact_space_group": "Pm-3m", "spin": "none, so any magnetic order is left out", "terminating_element": null, "segregated_element": null, "method": "Periodic cells of alternating semiconductor and contact, each with two interfaces and its own orientation of the contact, which takes the strain. The learned potential PET-MAD chose each cell's endings and arrangement. Our DFT code then relaxed all but the semiconductor's middle in r²SCAN (PAW, 480 eV). A barrier joins r²SCAN's Fermi level to the bulk's HSE06 band edges through the electrostatic potential in that middle, with spin–orbit coupling in the valence edge. It and the interface energy are means of the cell's two interfaces. The interface energy is against the bulk semiconductor and the strained contact, whose strain energy is the learned potential's, at the chemical potentials given, and against the pure element for any added atoms. A relaxation has settled once its forces are under 0.12 eV/Å and the next step promises under 0.03 eV, or once they are under 0.35 eV/Å and two steps have gained under 0.03 eV.", "check_against_measurements": {"summary": "This method failed its comparison with measurements on such contacts. Against published barriers of 12 compound contacts on Si and Ge, half of them sputtered nitrides and most with one reading, it was 0.30 eV off (root mean square). The difference between two contacts was 0.36 eV off, which is worse than the 0.26 eV of predicting none, and had the right sign in only 7 of 18 pairs that differ by 0.2 eV or more. Three of the nitrides, including the worst miss, had an amorphous layer at the interface, which the calculation lacks, but it fails without them too. SiGe and interface energies are unchecked. So these values are this method's, and aren't known to be a real contact's.", "properties": {}}, "notes": ["every interface is clean and at 0 K; the search lets the outer 3 to 4 Å of each crystal mix, which for a reactive metal can take up most or all of the contact, as that may be only 11 Å thick", "the search is short and can miss the lowest arrangement, and the barriers have no image lowering or band bending", "the k-mesh is shifted to leave out the zone's centre, so states at a band's very edge aren't sampled; a negative barrier means that the Fermi level lies in the band, and its size is rough", "VASP supplied the band edges' small steps from the k-mesh to the true extrema, and the spin–orbit shift"], "caution": "Some of these results are doubtful; see the notes after them.", "electron_barrier_eV": 0.24, "hole_barrier_eV": 0.88, "hse06_band_gap_eV": 1.12, "interface_energy_J_per_m2": -0.33, "values_are": "means over the cells", "cells_without_a_result": 0, "barrier_standard_error_eV": 0.1, "barrier_standard_error_is": "from the 0.14 eV by which such a contact's cells usually scatter", "chemical_potentials_against_the_elements_eV": {"Si": 0.0, "Zr": -0.2, "In": -0.61}, "cells": [{"contact_face": "(110)", "contact_strains_percent": [5.5, -0.5], "area_angstrom2": 88.8, "formula": "In12Si103Zr43", "electron_barrier_eV": 0.23, "hole_barrier_eV": 0.89, "interface_energy_J_per_m2": -0.48, "rough_electron_barriers_at_the_semiconductors_upper_and_lower_faces_from_the_field_in_its_middle_eV": [0.09, 0.37], "depth_of_the_deepest_atom_whose_bonding_differs_from_the_bulks_angstrom": 4.2, "k_mesh": [4, 2, 1], "largest_force_eV_per_angstrom": 0.106, "relaxation_settled": true, "thickest_mixed_layer_angstrom": 2.6, "contact_atoms": 55, "contact_atoms_over_3.6_angstrom_from_the_semiconductors": 21, "structure_from_the_learned_potential": {"lattice_angstrom": [[7.693, 0.0, 0.0], [0.0, 11.539, 0.0], [-1.494, -4.615, 36.541]], "species": ["Zr", "Zr", "Zr", "Zr", "Zr", "Zr", "In", "In", "In", "Zr", "Zr", "Zr", "Si", "Si", "Si", "Zr", "Zr", "Zr", "Si", "Si", "Si", "Zr", "Si", "Zr", "Zr", "Zr", "Si", "Si", "Si", "Si", "Si", "Si", "Si", "Si", "Si", "Si", "Si", "Si", "Si", "Si", "Si", "Si", "Si", "Si", "Si", "Si", "Si", "Si", "Si", "Si", "Si", "Si", "Si", "Si", "Si", "Si", "Si", "Si", "Si", "Si", "Si", "Si", "Si", "Si", "Si", "Si", "Si", "Si", "Si", "Si", "Si", "Si", "Si", "Si", "Si", "Si", "Si", "Si", "Si", "Si", "Si", "Si", "Si", "Si", "Si", "Si", "Si", "Si", "Si", "Si", "Si", "Si", "Si", "Si", "Si", "Si", "Si", "Si", "Si", "Si", "Si", "Si", "Si", "Si", "Si", "Si", "Si", "Si", "Si", "Si", "Si", "Si", "Si", "Si", "Si", "Si", "Zr", "Zr", "Si", "Zr", "Zr", "Zr", "Si", "Si", "Si", "Zr", "Si", "Zr", "Zr", "Si", "Zr", "In", "In", "In", "Zr", "Zr", "Zr", "Zr", "Zr", "Zr", "In", "In", "In", "Zr", "Zr", "Zr", "Zr", "Zr", "Zr", "Zr", "Zr", "Zr", "In", "In", "In", "Zr", "Zr", "Zr"], "cartesian_positions_angstrom": [[1.176, 3.462, -15.069], [6.298, 1.619, -14.891], [3.951, 5.51, -14.799], [1.438, 9.265, -14.75], [3.864, 11.292, -14.7], [6.632, 7.337, -14.606], [1.166, 0.617, -13.718], [6.346, 4.281, -13.362], [3.94, 8.288, -13.317], [3.267, 2.869, -13.105], [1.354, 5.756, -13.047], [6.436, 10.258, -12.8], [5.248, 1.166, -12.488], [0.568, 8.275, -12.364], [3.813, 5.375, -11.991], [6.066, 6.842, -11.458], [2.372, 10.464, -11.576], [0.152, 2.032, -11.335], [-0.034, 4.726, -10.889], [4.677, 9.06, -10.723], [2.914, 1.545, -10.638], [5.228, 3.439, -10.485], [7.668, 10.995, -10.523], [2.437, 7.384, -10.459], [5.14, 0.096, -10.051], [2.407, 4.116, -10.118], [1.353, 9.654, -8.999], [6.383, 9.55, -8.828], [6.326, 5.794, -8.826], [6.647, 1.889, -8.714], [1.372, 1.918, -8.694], [1.022, 5.809, -8.638], [5.765, 3.834, -7.581], [1.86, 7.751, -7.563], [1.918, 11.477, -7.533], [5.824, 7.681, -7.478], [5.904, -0.048, -7.419], [1.828, 3.889, -7.404], [3.873, -0.006, -6.168], [3.84, 3.848, -6.16], [3.83, 7.699, -6.189], [0.094, -0.016, -6.064], [-0.08, 3.848, -6.086], [0.004, 7.706, -6.09], [3.846, 1.923, -4.76], [3.846, 5.77, -4.76], [3.846, 9.616, -4.76], [0.0, 1.923, -4.76], [0.0, 5.77, -4.76], [0.0, 9.616, -4.76], [5.77, 9.616, -3.4], [5.77, 1.923, -3.4], [5.77, 5.77, -3.4], [1.923, 9.616, -3.4], [1.923, 1.923, -3.4], [1.923, 5.77, -3.4], [5.77, 11.539, -2.04], [5.77, 3.846, -2.04], [5.77, 7.693, -2.04], [1.923, 11.539, -2.04], [1.923, 3.846, -2.04], [1.923, 7.693, -2.04], [0.0, 7.693, -0.68], [0.0, 0.0, -0.68], [0.0, 3.846, -0.68], [3.846, 7.693, -0.68], [3.846, 0.0, -0.68], [3.846, 3.846, -0.68], [0.0, 9.616, 0.68], [0.0, 1.923, 0.68], [0.0, 5.77, 0.68], [3.846, 9.616, 0.68], [3.846, 1.923, 0.68], [3.846, 5.77, 0.68], [1.923, 5.77, 2.04], [1.923, 9.616, 2.04], [1.923, 1.923, 2.04], [5.77, 5.77, 2.04], [5.77, 9.616, 2.04], [5.77, 1.923, 2.04], [1.923, 7.693, 3.4], [1.923, 11.539, 3.4], [1.923, 3.846, 3.4], [5.77, 7.693, 3.4], [5.77, 11.539, 3.4], [5.77, 3.846, 3.4], [3.846, 3.846, 4.76], [3.846, 7.693, 4.76], [3.846, 0.0, 4.76], [0.0, 3.846, 4.76], [0.0, 7.693, 4.76], [0.0, 0.0, 4.76], [3.874, 5.777, 6.141], [3.839, 9.619, 6.157], [3.832, 1.914, 6.091], [7.701, 5.768, 6.1], [7.676, 9.639, 6.147], [7.694, 1.903, 6.093], [5.76, 1.869, 7.405], [1.915, 1.825, 7.444], [1.917, 5.814, 7.446], [5.821, 5.821, 7.491], [5.764, 9.681, 7.533], [1.901, 9.66, 7.522], [1.832, 3.796, 8.658], [5.764, 3.79, 8.719], [5.886, 7.753, 8.865], [1.814, 7.724, 8.851], [5.686, 0.083, 8.925], [1.932, 0.022, 9.001], [3.765, 3.629, 9.95], [3.858, 7.64, 10.044], [7.682, 3.743, 10.136], [7.626, 0.198, 10.245], [3.835, 0.185, 10.469], [7.696, 7.813, 10.495], [1.851, 5.68, 10.808], [5.866, 5.686, 10.823], [4.365, 9.554, 11.244], [1.435, 9.828, 11.586], [5.731, 2.213, 11.471], [1.776, 2.151, 11.584], [3.963, 4.382, 12.162], [7.266, 0.09, 12.535], [7.586, 4.406, 12.561], [3.661, 7.363, 12.758], [6.188, 9.134, 12.908], [0.195, 7.095, 13.344], [4.568, 11.29, 13.32], [3.751, 2.284, 13.416], [2.187, 4.369, 14.03], [7.515, 2.188, 14.138], [5.23, 5.574, 14.338], [2.315, 9.426, 14.32], [7.404, 10.573, 15.08], [2.314, 0.934, 15.309], [5.076, 8.547, 15.398], [4.971, 2.766, 15.688], [2.588, 6.72, 15.762], [7.624, 4.788, 15.782], [4.945, 11.46, 16.819], [7.594, 7.721, 16.853], [2.494, 3.768, 17.118], [7.586, 1.834, 17.131], [2.409, 9.636, 17.198], [5.077, 5.665, 17.344], [4.972, 8.643, 18.537], [7.606, 4.656, 18.771], [2.46, 0.921, 18.558], [7.505, 10.52, 18.408], [2.473, 6.685, 18.746], [5.052, 2.808, 18.784], [2.356, 9.583, 20.227], [5.008, 5.647, 20.449], [7.608, 1.786, 20.284], [4.967, 11.472, 20.07], [7.545, 7.623, 19.912], [2.51, 3.737, 20.206]]}, "structure_relaxed_in_r2scan": {"lattice_angstrom": [[7.693, 0.0, 0.0], [0.0, 11.539, 0.0], [-1.554, -4.658, 36.548]], "species": ["Zr", "Zr", "Zr", "Zr", "Zr", "Zr", "In", "In", "In", "Zr", "Zr", "Zr", "Si", "Si", "Si", "Zr", "Zr", "Zr", "Si", "Si", "Si", "Zr", "Si", "Zr", "Zr", "Zr", "Si", "Si", "Si", "Si", "Si", "Si", "Si", "Si", "Si", "Si", "Si", "Si", "Si", "Si", "Si", "Si", "Si", "Si", "Si", "Si", "Si", "Si", "Si", "Si", "Si", "Si", "Si", "Si", "Si", "Si", "Si", "Si", "Si", "Si", "Si", "Si", "Si", "Si", "Si", "Si", "Si", "Si", "Si", "Si", "Si", "Si", "Si", "Si", "Si", "Si", "Si", "Si", "Si", "Si", "Si", "Si", "Si", "Si", "Si", "Si", "Si", "Si", "Si", "Si", "Si", "Si", "Si", "Si", "Si", "Si", "Si", "Si", "Si", "Si", "Si", "Si", "Si", "Si", "Si", "Si", "Si", "Si", "Si", "Si", "Si", "Si", "Si", "Si", "Si", "Si", "Zr", "Zr", "Si", "Zr", "Zr", "Zr", "Si", "Si", "Si", "Zr", "Si", "Zr", "Zr", "Si", "Zr", "In", "In", "In", "Zr", "Zr", "Zr", "Zr", "Zr", "Zr", "In", "In", "In", "Zr", "Zr", "Zr", "Zr", "Zr", "Zr", "Zr", "Zr", "Zr", "In", "In", "In", "Zr", "Zr", "Zr"], "cartesian_positions_angstrom": [[1.18, 3.509, -15.052], [6.293, 1.66, -14.832], [3.962, 5.556, -14.795], [1.458, 9.247, -14.711], [3.894, 11.33, -14.66], [6.657, 7.38, -14.586], [1.144, 0.58, -13.686], [6.348, 4.35, -13.394], [3.928, 8.303, -13.288], [3.248, 2.861, -13.147], [1.354, 5.826, -13.022], [6.395, 10.256, -12.803], [5.22, 1.188, -12.433], [0.531, 8.288, -12.302], [3.797, 5.339, -12.003], [6.027, 6.809, -11.489], [2.299, 10.4, -11.537], [0.112, 2.016, -11.328], [-0.007, 4.728, -10.893], [4.699, 9.032, -10.703], [2.894, 1.521, -10.707], [5.252, 3.425, -10.525], [7.587, 10.98, -10.508], [2.472, 7.378, -10.438], [5.065, 0.045, -10.025], [2.417, 4.08, -10.124], [1.296, 9.645, -9.005], [6.404, 9.602, -8.767], [6.322, 5.804, -8.853], [6.644, 1.865, -8.751], [1.362, 1.878, -8.726], [1.031, 5.762, -8.644], [5.773, 3.843, -7.605], [1.86, 7.753, -7.575], [1.904, 11.455, -7.54], [5.838, 7.693, -7.485], [5.901, -0.005, -7.396], [1.833, 3.846, -7.403], [3.859, 0.004, -6.165], [3.856, 3.845, -6.164], [3.84, 7.701, -6.191], [0.095, -0.012, -6.054], [-0.084, 3.842, -6.094], [0.012, 7.698, -6.094], [3.846, 1.923, -4.76], [3.846, 5.77, -4.76], [3.846, 9.616, -4.76], [0.0, 1.923, -4.76], [0.0, 5.77, -4.76], [0.0, 9.616, -4.76], [5.77, 9.616, -3.4], [5.77, 1.923, -3.4], [5.77, 5.77, -3.4], [1.923, 9.616, -3.4], [1.923, 1.923, -3.4], [1.923, 5.77, -3.4], [5.77, 11.539, -2.04], [5.77, 3.846, -2.04], [5.77, 7.693, -2.04], [1.923, 11.539, -2.04], [1.923, 3.846, -2.04], [1.923, 7.693, -2.04], [0.0, 7.693, -0.68], [0.0, 0.0, -0.68], [0.0, 3.846, -0.68], [3.846, 7.693, -0.68], [3.846, 0.0, -0.68], [3.846, 3.846, -0.68], [0.0, 9.616, 0.68], [0.0, 1.923, 0.68], [0.0, 5.77, 0.68], [3.846, 9.616, 0.68], [3.846, 1.923, 0.68], [3.846, 5.77, 0.68], [1.923, 5.77, 2.04], [1.923, 9.616, 2.04], [1.923, 1.923, 2.04], [5.77, 5.77, 2.04], [5.77, 9.616, 2.04], [5.77, 1.923, 2.04], [1.923, 7.693, 3.4], [1.923, 11.539, 3.4], [1.923, 3.846, 3.4], [5.77, 7.693, 3.4], [5.77, 11.539, 3.4], [5.77, 3.846, 3.4], [3.846, 3.846, 4.76], [3.846, 7.693, 4.76], [3.846, 0.0, 4.76], [0.0, 3.846, 4.76], [0.0, 7.693, 4.76], [0.0, 0.0, 4.76], [3.877, 5.778, 6.16], [3.851, 9.614, 6.142], [3.841, 1.91, 6.098], [7.698, 5.765, 6.108], [7.693, 9.635, 6.138], [7.702, 1.898, 6.095], [5.772, 1.856, 7.424], [1.923, 1.797, 7.454], [1.909, 5.802, 7.46], [5.833, 5.835, 7.527], [5.779, 9.676, 7.517], [1.919, 9.644, 7.51], [1.827, 3.774, 8.646], [5.774, 3.779, 8.727], [5.924, 7.795, 8.903], [1.815, 7.731, 8.859], [5.704, 0.064, 8.946], [1.945, -0.019, 9.009], [3.767, 3.716, 9.963], [3.872, 7.662, 10.064], [7.7, 3.768, 10.164], [7.642, 0.271, 10.274], [3.849, 0.23, 10.483], [7.744, 7.89, 10.554], [1.878, 5.685, 10.789], [5.878, 5.713, 10.816], [4.322, 9.569, 11.265], [1.44, 9.984, 11.715], [5.713, 2.295, 11.434], [1.87, 2.256, 11.509], [3.959, 4.457, 12.181], [7.072, 0.074, 12.515], [7.611, 4.441, 12.521], [3.64, 7.363, 12.773], [6.073, 9.108, 12.969], [0.174, 7.1, 13.326], [4.426, 11.279, 13.325], [3.779, 2.327, 13.408], [2.157, 4.38, 14.043], [7.479, 2.24, 14.094], [5.203, 5.643, 14.404], [2.244, 9.383, 14.392], [7.346, 10.637, 15.035], [2.285, 0.934, 15.298], [5.025, 8.611, 15.479], [4.947, 2.789, 15.71], [2.601, 6.722, 15.823], [7.612, 4.839, 15.83], [4.928, 11.497, 16.841], [7.594, 7.763, 16.837], [2.485, 3.816, 17.127], [7.596, 1.874, 17.13], [2.385, 9.69, 17.256], [5.092, 5.675, 17.416], [4.98, 8.653, 18.591], [7.63, 4.683, 18.814], [2.463, 0.991, 18.609], [7.525, 10.562, 18.39], [2.456, 6.706, 18.777], [5.045, 2.869, 18.821], [2.328, 9.606, 20.266], [5.016, 5.698, 20.498], [7.58, 1.791, 20.297], [4.972, 11.477, 20.032], [7.574, 7.672, 19.921], [2.521, 3.795, 20.223]]}}, {"contact_face": "(100)", "contact_strains_percent": [-3.7, -3.7], "area_angstrom2": 74.0, "formula": "In12Si82Zr44", "electron_barrier_eV": 0.24, "hole_barrier_eV": 0.88, "interface_energy_J_per_m2": -0.18, "rough_electron_barriers_at_the_semiconductors_upper_and_lower_faces_from_the_field_in_its_middle_eV": [0.3, 0.18], "depth_of_the_deepest_atom_whose_bonding_differs_from_the_bulks_angstrom": 5.5, "k_mesh": [4, 4, 1], "largest_force_eV_per_angstrom": 0.099, "relaxation_settled": true, "thickest_mixed_layer_angstrom": 4.1, "contact_atoms": 56, "contact_atoms_over_3.6_angstrom_from_the_semiconductors": 27, "structure_from_the_learned_potential": {"lattice_angstrom": [[3.846, 7.693, 0.0], [-7.693, 3.846, 0.0], [-2.772, 0.478, 37.952]], "species": ["Zr", "Zr", "Zr", "In", "In", "In", "In", "Zr", "Si", "Zr", "Zr", "Zr", "Zr", "Zr", "Si", "Zr", "Zr", "Si", "Si", "Si", "Si", "Si", "Si", "Si", "Si", "Zr", "Si", "Si", "Si", "Si", "Si", "Si", "Si", "Si", "Si", "Si", "Si", "Si", "Si", "Si", "Si", "Si", "Si", "Si", "Si", "Si", "Si", "Si", "Si", "Si", "Si", "Si", "Si", "Si", "Si", "Si", "Si", "Si", "Si", "Si", "Si", "Si", "Si", "Si", "Si", "Si", "Si", "Si", "Si", "Si", "Si", "Si", "Si", "Si", "Si", "Si", "Si", "Si", "Si", "Si", "Si", "Si", "Si", "Si", "Si", "Si", "Si", "Si", "Si", "Si", "Si", "Si", "Si", "Zr", "Zr", "Si", "Si", "Zr", "Si", "Zr", "Zr", "Zr", "Zr", "Zr", "Si", "Si", "Zr", "Zr", "Zr", "Zr", "In", "In", "In", "In", "Zr", "Zr", "Zr", "Zr", "Zr", "Zr", "Zr", "Zr", "In", "In", "In", "In", "Zr", "Zr", "Zr", "Zr", "Zr", "Zr", "Zr", "Zr", "Zr", "Zr", "Zr", "Zr"], "cartesian_positions_angstrom": [[0.9, 6.243, -12.928], [-4.836, 4.465, -12.795], [-0.92, 2.446, -12.75], [-1.94, 5.253, -12.982], [3.749, 7.143, -12.919], [1.867, 3.388, -13.264], [-0.028, 9.15, -12.625], [-2.964, 8.034, -12.716], [1.049, 1.816, -11.018], [-2.75, 3.495, -10.466], [-6.067, 2.89, -10.485], [-0.875, 6.249, -10.256], [2.305, 4.73, -10.668], [-1.628, 0.331, -10.163], [-2.876, 8.042, -9.989], [-4.444, 5.934, -9.442], [-0.014, 3.273, -8.966], [-0.385, 8.927, -9.444], [-6.837, 4.516, -8.454], [-2.076, 4.672, -7.837], [-4.036, 9.84, -8.64], [-4.409, 3.543, -8.4], [1.146, 5.931, -8.556], [-2.319, 2.128, -8.18], [2.099, 3.959, -7.601], [-1.97, 9.676, -6.9], [-1.906, 7.095, -7.779], [-0.136, 7.661, -6.061], [-3.683, 3.863, -6.138], [-3.777, 7.636, -6.202], [-7.662, 3.896, -6.134], [0.003, 3.859, -6.24], [-2.011, 0.057, -7.252], [0.0, 9.616, -4.76], [-3.846, 5.77, -4.76], [-3.846, 9.616, -4.76], [0.0, 1.923, -4.76], [0.0, 5.77, -4.76], [1.923, 5.77, -3.4], [-1.923, 1.923, -3.4], [-1.923, 5.77, -3.4], [-1.923, 9.616, -3.4], [-5.77, 5.77, -3.4], [1.923, 7.693, -2.04], [-1.923, 3.846, -2.04], [-1.923, 7.693, -2.04], [-5.77, 3.846, -2.04], [-5.77, 7.693, -2.04], [-3.846, 7.693, -0.68], [-7.693, 3.846, -0.68], [0.0, 3.846, -0.68], [0.0, 7.693, -0.68], [-3.846, 3.846, -0.68], [-3.846, 9.616, 0.68], [0.0, 1.923, 0.68], [0.0, 5.77, 0.68], [0.0, 9.616, 0.68], [-3.846, 5.77, 0.68], [-1.923, 5.77, 2.04], [-1.923, 9.616, 2.04], [-5.77, 5.77, 2.04], [1.923, 5.77, 2.04], [-1.923, 1.923, 2.04], [-1.923, 7.693, 3.4], [-5.77, 3.846, 3.4], [-5.77, 7.693, 3.4], [1.923, 7.693, 3.4], [-1.923, 3.846, 3.4], [0.0, 3.846, 4.76], [0.0, 7.693, 4.76], [-3.846, 3.846, 4.76], [-3.846, 7.693, 4.76], [-3.846, 11.539, 4.76], [-0.02, 5.766, 6.145], [-0.03, 9.615, 6.106], [-3.814, 5.769, 6.114], [-3.855, 9.618, 6.13], [0.019, 1.926, 6.112], [-1.934, 1.972, 7.41], [-5.732, 5.732, 7.449], [1.911, 5.777, 7.494], [-1.932, 9.55, 7.496], [-1.939, 5.816, 7.54], [1.87, 7.771, 8.766], [-5.737, 3.786, 8.798], [-5.683, 7.656, 8.797], [-2.022, 3.856, 8.817], [-1.944, 7.704, 8.974], [0.014, 3.737, 10.067], [-0.012, 0.031, 10.104], [-0.012, 7.81, 10.332], [-3.951, 3.702, 10.391], [-3.845, 7.615, 10.378], [-1.87, 1.98, 10.827], [-5.797, 5.714, 10.859], [0.703, 5.696, 10.936], [-4.614, 9.714, 11.245], [-0.942, 9.377, 12.508], [-1.571, 6.556, 12.683], [-0.196, 3.99, 12.915], [-7.415, 3.968, 12.866], [-3.469, 4.558, 12.916], [1.12, 7.055, 13.106], [-3.937, 7.91, 13.126], [-2.049, 2.012, 13.481], [-5.902, 6.132, 13.558], [-1.677, 6.819, 15.349], [-3.795, 2.688, 15.478], [1.827, 4.704, 15.496], [-0.036, 1.198, 15.514], [-2.889, 9.661, 15.496], [-1.045, 3.948, 15.845], [-4.544, 5.71, 15.757], [1.087, 7.629, 15.988], [-5.718, 3.804, 17.956], [-1.857, 1.914, 18.078], [-3.753, 7.717, 17.926], [0.056, 5.747, 18.106], [3.016, 6.69, 18.056], [-0.95, 8.658, 18.018], [1.059, 2.852, 17.985], [-2.848, 4.82, 18.083], [-2.824, 9.607, 20.391], [1.05, 7.673, 20.368], [-4.742, 5.765, 20.324], [-0.886, 3.822, 20.349], [0.085, 0.936, 20.377], [-3.795, 2.859, 20.367], [2.01, 4.79, 20.37], [-1.856, 6.736, 20.378], [-5.705, 3.786, 22.789], [-1.876, 1.872, 22.649], [-3.778, 7.743, 22.796], [0.118, 5.774, 22.626], [2.977, 6.715, 22.841], [-0.896, 8.655, 22.759], [1.088, 2.83, 22.654], [-2.876, 4.81, 22.59]]}, "structure_relaxed_in_r2scan": {"lattice_angstrom": [[3.846, 7.693, 0.0], [-7.693, 3.846, 0.0], [-2.802, 0.475, 37.943]], "species": ["Zr", "Zr", "Zr", "In", "In", "In", "In", "Zr", "Si", "Zr", "Zr", "Zr", "Zr", "Zr", "Si", "Zr", "Zr", "Si", "Si", "Si", "Si", "Si", "Si", "Si", "Si", "Zr", "Si", "Si", "Si", "Si", "Si", "Si", "Si", "Si", "Si", "Si", "Si", "Si", "Si", "Si", "Si", "Si", "Si", "Si", "Si", "Si", "Si", "Si", "Si", "Si", "Si", "Si", "Si", "Si", "Si", "Si", "Si", "Si", "Si", "Si", "Si", "Si", "Si", "Si", "Si", "Si", "Si", "Si", "Si", "Si", "Si", "Si", "Si", "Si", "Si", "Si", "Si", "Si", "Si", "Si", "Si", "Si", "Si", "Si", "Si", "Si", "Si", "Si", "Si", "Si", "Si", "Si", "Si", "Zr", "Zr", "Si", "Si", "Zr", "Si", "Zr", "Zr", "Zr", "Zr", "Zr", "Si", "Si", "Zr", "Zr", "Zr", "Zr", "In", "In", "In", "In", "Zr", "Zr", "Zr", "Zr", "Zr", "Zr", "Zr", "Zr", "In", "In", "In", "In", "Zr", "Zr", "Zr", "Zr", "Zr", "Zr", "Zr", "Zr", "Zr", "Zr", "Zr", "Zr"], "cartesian_positions_angstrom": [[0.903, 6.245, -12.892], [-4.837, 4.435, -12.785], [-0.888, 2.458, -12.673], [-1.953, 5.26, -12.95], [3.755, 7.163, -12.897], [1.912, 3.371, -13.268], [0.015, 9.146, -12.602], [-2.919, 8.073, -12.683], [1.124, 1.858, -10.992], [-2.76, 3.503, -10.425], [-6.075, 2.962, -10.443], [-0.814, 6.299, -10.28], [2.298, 4.701, -10.678], [-1.692, 0.365, -10.13], [-2.856, 8.086, -9.953], [-4.426, 5.986, -9.389], [-0.016, 3.31, -8.976], [-0.408, 8.951, -9.334], [-6.82, 4.631, -8.407], [-2.075, 4.763, -7.9], [-4.039, 9.853, -8.629], [-4.423, 3.578, -8.362], [1.133, 5.953, -8.552], [-2.28, 2.169, -8.092], [2.064, 3.977, -7.567], [-1.946, 9.629, -6.883], [-1.899, 7.135, -7.794], [-0.146, 7.657, -6.05], [-3.64, 3.865, -6.151], [-3.802, 7.636, -6.193], [-7.619, 3.899, -6.146], [-0.03, 3.846, -6.232], [-1.993, 0.067, -7.204], [0.0, 9.616, -4.76], [-3.846, 5.77, -4.76], [-3.846, 9.616, -4.76], [0.0, 1.923, -4.76], [0.0, 5.77, -4.76], [1.923, 5.77, -3.4], [-1.923, 1.923, -3.4], [-1.923, 5.77, -3.4], [-1.923, 9.616, -3.4], [-5.77, 5.77, -3.4], [1.923, 7.693, -2.04], [-1.923, 3.846, -2.04], [-1.923, 7.693, -2.04], [-5.77, 3.846, -2.04], [-5.77, 7.693, -2.04], [-3.846, 7.693, -0.68], [-7.693, 3.846, -0.68], [0.0, 3.846, -0.68], [0.0, 7.693, -0.68], [-3.846, 3.846, -0.68], [-3.846, 9.616, 0.68], [0.0, 1.923, 0.68], [0.0, 5.77, 0.68], [0.0, 9.616, 0.68], [-3.846, 5.77, 0.68], [-1.923, 5.77, 2.04], [-1.923, 9.616, 2.04], [-5.77, 5.77, 2.04], [1.923, 5.77, 2.04], [-1.923, 1.923, 2.04], [-1.923, 7.693, 3.4], [-5.77, 3.846, 3.4], [-5.77, 7.693, 3.4], [1.923, 7.693, 3.4], [-1.923, 3.846, 3.4], [0.0, 3.846, 4.76], [0.0, 7.693, 4.76], [-3.846, 3.846, 4.76], [-3.846, 7.693, 4.76], [-3.846, 11.539, 4.76], [-0.016, 5.767, 6.129], [-0.029, 9.611, 6.106], [-3.818, 5.772, 6.114], [-3.847, 9.617, 6.123], [0.019, 1.926, 6.12], [-1.942, 1.965, 7.418], [-5.727, 5.756, 7.458], [1.913, 5.779, 7.459], [-1.928, 9.548, 7.5], [-1.928, 5.818, 7.522], [1.876, 7.74, 8.761], [-5.722, 3.792, 8.789], [-5.674, 7.706, 8.799], [-2.036, 3.871, 8.803], [-1.943, 7.693, 8.976], [-0.001, 3.734, 10.059], [0.005, 0.052, 10.087], [0.001, 7.784, 10.338], [-3.915, 3.754, 10.391], [-3.848, 7.619, 10.375], [-1.866, 1.958, 10.832], [-5.766, 5.733, 10.862], [0.761, 5.677, 10.918], [-4.58, 9.743, 11.245], [-0.926, 9.347, 12.469], [-1.578, 6.535, 12.691], [-0.227, 4.014, 12.889], [-7.427, 3.989, 12.841], [-3.54, 4.555, 12.962], [1.104, 7.034, 13.101], [-3.95, 7.913, 13.102], [-2.013, 1.968, 13.481], [-5.926, 6.136, 13.536], [-1.712, 6.81, 15.358], [-3.766, 2.682, 15.471], [1.826, 4.698, 15.444], [-0.028, 1.199, 15.53], [-2.885, 9.692, 15.484], [-1.028, 3.953, 15.872], [-4.589, 5.702, 15.781], [1.088, 7.602, 15.987], [-5.739, 3.793, 18.023], [-1.844, 1.928, 18.103], [-3.73, 7.741, 17.925], [0.036, 5.74, 18.152], [2.993, 6.678, 18.13], [-0.945, 8.666, 18.02], [1.071, 2.867, 18.034], [-2.86, 4.826, 18.141], [-2.813, 9.591, 20.4], [1.017, 7.678, 20.356], [-4.752, 5.77, 20.358], [-0.883, 3.828, 20.385], [0.074, 0.926, 20.377], [-3.806, 2.871, 20.36], [2.021, 4.793, 20.378], [-1.871, 6.73, 20.404], [-5.699, 3.765, 22.799], [-1.91, 1.86, 22.607], [-3.771, 7.752, 22.808], [0.127, 5.803, 22.647], [2.959, 6.724, 22.832], [-0.904, 8.648, 22.765], [1.087, 2.828, 22.626], [-2.897, 4.816, 22.606]]}}], "notes_on_the_results": {"notes": ["the chemical potentials given are in the middle of the range that the two crystals allow; the search could add or remove atoms at those, as if from a reservoir, and the interface energy includes what that gained; had the two crystals been their only source, with pure elements left over, the same cells would give about −0.2 J/m², or less if those elements reacted in turn", "at electron barriers under 0.11 eV the Fermi level is inside r²SCAN's own conduction band, whose electrons may hold the barrier up", "in all of its cells the two crystals have mixed, so the interface isn't abrupt: the barrier there is that of the mixed layer found, and not of the contact's own crystal and face, and the interface energy includes the heat of that reaction, as far as this thin cell and short search let it go"]}, "run_times": ["structure search with the learned potential PET-MAD, 2 runs (138 to 158 atoms): 417 to 423 s each on 16 vCPUs (Intel Xeon).", "r²SCAN relaxation in our DFT code, 2 runs (138 to 158 atoms): 116 to 188 s each on 16 vCPUs (AMD EPYC, Intel Xeon).", "r²SCAN single point in our DFT code (158 atoms): 410 s on 16 vCPUs (AMD EPYC).", "r²SCAN single point in our DFT code (138 atoms): 175 s on 16 vCPUs (Intel Xeon)."]}